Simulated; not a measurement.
{"formula": "Ag2HgSiS4", "space_group": "I-42m", "property": "large polarons", "method": {"name": "r²SCAN, by Fröhlich's model and Feynman's solution of it, from the band masses, the Born charges and the vibrations at Γ", "program": "dft", "known_error": "In our tests on six simple semiconductors and halides, the electrons' coupling lay within 20% of the value that follows from measurements in five (listed by Devreese, arXiv:cond-mat/0004497) and was half of it in CuCl (whose measured phonon we took from memory), and holes, edges of d or f bands and compounds of Pb, Bi or Po weren't tested."}, "notes": ["Spin–orbit coupling is left out. Where the edge is made of the p, d or f levels of Hg, it can change a mass severalfold, and the other values change with the mass.", "Masses are in electron masses, at the polar phonons' energy from each band edge, and α is the Fröhlich coupling. The model leaves out short-range forces, which can trap a carrier whatever its α.", "Here k is in the reciprocal vectors of the cell that is given.", "The remaining notes are on the crystal's structure and ground state.", "r²SCAN puts Cu's and Ag's filled d levels too high, so such a compound's gap is typically 0.6 to 1.1 eV too narrow, and can close."], "caution": "Some of these results are doubtful; see the notes after them.", "structure": {"cell": {"a": 5.566, "c": 11.575}, "sites": [["Ag", "4d", 0, 0.5, 0.25], ["Hg", "2a", 0, 0, 0], ["Si", "2b", 0, 0, 0.5], ["S", "8i", 0.2155, 0.2155, 0.3873]], "relaxed_in": "r²SCAN", "starting_structure": "a calculated one, made by putting other elements into a structure from the Materials Project or the Crystallography Open Database and relaxing it with the learned potential PET-OMat"}, "values": {"electron_frohlich_coupling": null, "electron_polaron_binding_meV": null, "electron_polaron_mass_m_e": null, "hole_frohlich_coupling": null, "hole_polaron_binding_meV": null, "hole_polaron_mass_m_e": null, "mean_longitudinal_polar_phonon_meV": null}, "ground_state": {"method": "r²SCAN", "program": "dft", "energy_above_hull_meV_per_atom": 10, "magnetic_order": "none"}, "notes_on_the_results": {"notes": ["A polar vibration is so soft that the coupling depends on small errors in the forces. The lowest polar one lies at 23 cm⁻¹, and its kinetic energy is 46% Ag and 45% Hg.", "ε∞ is 6.88 and ε₀ is 13.2, and 1/ε∞ − 1/ε₀, as a mean over directions, is 0.0683. The longitudinal polar modes that screen most lie between 3 and 64 meV. One mean stands for them only roughly. Of all this, only ε∞ counts as a value.", "Electrons, at Γ: the conductivity mass is 0.19, and α uses ⟨√m⟩² = 0.19. Summed over the polar modes, α is 0.92, and with a mean phonon of 18 meV the length √(ħ/2mω) is 33.2 Å. The polaron is bound by 16.9 meV, and its mass is 0.22. None of these numbers for the electrons counts as a value, since they rest on that soft vibration.", "Holes, at the zone-boundary point k = (0.5, 0.5, 0.5): the conductivity mass is 1.2, and α uses ⟨√m⟩² = 1.5. Summed over the polar modes, α is 2.46, and with a mean phonon of 18 meV the length √(ħ/2mω) is 11.9 Å. The polaron is bound by 46.4 meV, and its mass is 2.5. With the band's anisotropy, the coupling is taken to add to the polaron's mass as α = 3.46 would in a round band. By direction and band, the masses run from about 0.75 to 11 or more, so one mass stands for them only roughly. None of these numbers for the holes counts as a value, since they rest on that soft vibration.", "With so narrow a calculated gap, ε∞ and a light band's mass can be far off, and the polarons' values with them.", "The remaining notes are on the crystal's structure and ground state.", "The crystal lies 10 meV per atom above another structure of this formula, one built by analogy with a form of Cu₂HgSiS₄, in space group Pmn2_1."]}, "run_times": {"this_property": ["r²SCAN DFPT Γ-point phonons, permittivity and Born charges with their ground state (8 atoms, 147 k-points, 256-point k-mesh for the field's response in a reduced basis): 3.9 min on 16 vCPUs (AMD EPYC).", "r²SCAN DFPT Γ-point phonons with their ground state (8 atoms, 600 k-points): 5.4 min on 16 vCPUs (AMD EPYC).", "r²SCAN single point with band energies, 2 runs (8 atoms, 147 k-points, bands at 49 k-points): 15 s each on 4 vCPUs (AMD EPYC).", "Together these used 2.5 vCPU-hours."]}}